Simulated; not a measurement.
{"formula": "Bi3AsTe6", "space_group": "R3m", "property": "point defect", "of": {"defect": "Te vacancy", "site": ["Te", "3a", 0, 0, 0.6952]}, "method": {"name": "r²SCAN+rVV10 supercell at one k-point, searched from several starting structures in PBEsol, corrected for its size, and set against HSE06's band edges", "program": "VASP 6.6.1, with our DFT code for the band edges and the permittivity, and pydefect 0.10.1 for the correction", "known_error": "Seven anion vacancies' levels were 0.6 eV from measured ones on average; formation energies were 0.5 eV off for Schottky and Frenkel pairs, nearly all in halides, and a like calculation of neutral oxygen vacancies was 0.8 eV off."}, "notes": ["The remaining notes are on the crystal's structure and ground state.", "Without spin–orbit coupling, the gap in r²SCAN+rVV10 of a compound of Pb, Bi or Po can be far wider than the real one, as it is in PbTe and Bi₂Te₃.", "With spin–orbit coupling a gap in r²SCAN+rVV10 is usually too narrow, so it needn't be nearer the real one than the gap without."], "caution": "Some of these results are doubtful; see the notes after them.", "structure": {"cell": {"a": 4.304, "c": 62.139}, "sites": [["Bi", "3a", 0, 0, 0], ["Bi", "3a", 0, 0, 0.1056], ["Bi", "3a", 0, 0, 0.506], ["As", "3a", 0, 0, 0.6049], ["Te", "3a", 0, 0, 0.2009], ["Te", "3a", 0, 0, 0.2998], ["Te", "3a", 0, 0, 0.4107], ["Te", "3a", 0, 0, 0.6952], ["Te", "3a", 0, 0, 0.8058], ["Te", "3a", 0, 0, 0.9148]], "relaxed_in": "r²SCAN+rVV10", "starting_structure": "a calculated one, made by putting other elements into a structure from the Materials Project or the Crystallography Open Database and relaxing it with the learned potential PET-OMat"}, "values": {"host_band_gap_eV": 0.65, "stable_charges": [2, 0], "further_charges_may_be_stable": true, "transition_levels": [{"charges": "+2/0", "above_valence_band_eV": 0.49, "below_conduction_band_eV": 0.16}], "formation_energy_with_fermi_level_at_valence_band_top_eV": {"+2": 0.41, "0": 1.39}, "formation_energy_with_fermi_level_in_mid_gap_eV": 1.06, "growth_for_these_energies": {"favours_the_defect": "most", "chemical_potentials_from_elements_at_0_K_eV": {"Te": -0.01}, "in_equilibrium_with": ["the phases into which the crystal would decompose, in its place", "elemental As", "solid As₂Te₃ from the Materials Project"]}, "opposite_growth": {"chemical_potentials_from_elements_at_0_K_eV": {"Te": 0.0}, "in_equilibrium_with": ["the phases into which the crystal would decompose, in its place", "elemental Te"], "adds_to_formation_energy_eV": 0.01}}, "ground_state": {"method": "r²SCAN+rVV10", "program": "our DFT code", "energy_above_hull_meV_per_atom": 21, "magnetic_order": "none"}, "notes_on_the_results": {"notes": ["Charges from +4 to 0 were calculated, in a supercell of 70 atoms whose images lie 11.4 Å apart. There, at one mean-value k-point, away from Γ, VASP relaxed 16 defect structures with PBEsol, and then, with r²SCAN+rVV10, the best at each charge that the defect held. A relaxation stops, often at its first step in the second functional, once it is predicted to gain under 4 meV more in the first or 8 meV in the second, and that gain is counted. One that runs out of steps may have up to 50 meV left. The size correction (after Kumagai and Oba) uses a static permittivity taken as 24 to over 200 by axis. In our DFT code's perturbation theory with r²SCAN a polar vibration is too near zero in frequency to fix the permittivity, and that vibration is taken as real and very soft. That functional gives this crystal a direct gap of only 0.48 eV, so the permittivity is a rough one, from a coarse k-mesh that avoids the points of high symmetry. Of three sites it is on the one that is lowest at a charge of +2, by 0.31 and 0.37 eV in PBEsol. Its other charges were started only there, and on another site its levels may differ. Of the six sites that Te has, only three were calculated.", "Aligned by the mean electrostatic potential, HSE06's valence-band top lies 0.14 eV below r²SCAN+rVV10's, and its conduction-band bottom 0.05 eV above r²SCAN+rVV10's, whose gap is 0.45 eV with the supercell's settings. Spin–orbit coupling is left out, and may narrow that gap by up to about 1 eV. Unless it is said below, a deep level stays put while those edges move, so its depth changes by that edge's shift.", "The level (+2/0) takes more than one electron at once (negative U), and there the charge +1 lies 0.15 eV higher by a hydrogen-like estimate.", "At a charge of +2, its 3 nearest Bi (at first 3.05 Å away) move about 0.15 Å outwards. At a charge of 0, its 3 nearest Bi (at first 3.05 Å away) move by up to 0.1 Å outwards and 0.2 Å inwards.", "These energies put the crystal 21 meV per atom above its competing phases of other formulas, which is within the functional's error, so it is taken as level with them, which narrows the chemical potentials' range or fixes them.", "No run was made at a negative charge, since the search stops where PBEsol shows no level of the defect's own for more electrons, so such a state isn't ruled out."]}, "run_times": {"this_property": ["Our DFT code, r²SCAN single point, 2 runs (10 atoms): 11 s (49 k-points) and 21 s (169 k-points) on 4 vCPUs (AMD EPYC).", "Our DFT code, r²SCAN single point with band energies, 3 runs (10 atoms): from 10 s (64 k-points, bands at 4 k-points) to 36 s (100 k-points, bands at 48 k-points) on 4 vCPUs, summing to 61 s.", "Our DFT code, HSE06 single point with band energies (10 atoms, 49 k-points, bands at 3 k-points): 2.0 min on 16 vCPUs (AMD EPYC).", "Our DFT code, r²SCAN DFPT permittivity and Born charges with their ground state (10 atoms, 25 k-points): 97 s on 16 vCPUs (AMD EPYC).", "Our DFT code, r²SCAN DFPT Γ-point phonons with their ground state (10 atoms, 25 k-points): 98 s on one H100 GPU.", "pydefect, finite-size charge corrections, 14 runs: 2 to 3 s each on 4 vCPUs (Intel Xeon), summing to 35 s.", "Its runs, timed or not, include those on the perfect crystal, and any on an element, but not those behind its hull of competing phases."]}}